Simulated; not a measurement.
{"formula": "BaPt(BO3)2", "space_group": "R-3", "property": "dielectric response", "method": {"name": "r²SCAN perturbation theory, at 0 K", "program": "dft", "known_error": "In our tests against measurements, in r²SCAN, electronic permittivities under 5, in transition metals' compounds, were typically 10% off (4 crystals), and static ones under 20 were 4% off (85, mostly measured at room temperature)."}, "notes": ["The indices and the reflectance, at normal incidence, hold well below the gap and above the vibrations, and the polarisability is by Clausius and Mossotti's relation. A single permittivity is a mean over directions, and the single index and the reflectance follow from the mean electronic permittivity. The principal indices are listed lowest first, and the birefringence is their spread.", "Tensors have x along a and y in the plane of a and b, and a Born tensor is that of the atom at its site's listed position, with a row for each direction of the field.", "The listed frequencies are harmonic, at Γ and transverse, with each degenerate set given once. Stability away from Γ wasn't calculated.", "The values leave out spin–orbit coupling.", "The remaining notes are on the crystal's structure and ground state.", "In our tests on compounds of Rh, Ir, Pd, Pt or Au with oxygen or a halogen, the gap in r²SCAN was typically 30 to 50% narrower than HSE06's, which may itself be too wide."], "values": {"static_permittivity": 9.0, "electronic_permittivity": 4.12, "ionic_permittivity": 4.88, "refractive_index": 2.03, "principal_refractive_indices": [1.81, 2.133, 2.133], "birefringence": 0.323, "reflectance_below_the_gap": 0.116, "electronic_polarisability_Å3_per_formula_unit": 15.2, "static_permittivity_tensor": [[9.86, 0, 0], [0, 9.86, 0], [0, 0, 7.27]], "electronic_permittivity_tensor": [[4.55, 0, 0], [0, 4.55, 0], [0, 0, 3.27]], "born_charges_e": [{"site": "Ba", "mean": 2.92, "tensor": [[2.48, -0.08, 0], [0.08, 2.48, 0], [0, 0, 3.81]]}, {"site": "Pt", "mean": 3.17, "tensor": [[3.67, 0.03, 0], [-0.03, 3.67, 0], [0, 0, 2.19]]}, {"site": "B", "mean": 2.41, "tensor": [[3.44, 0.98, 0], [-0.98, 3.44, 0], [0, 0, 0.34]]}, {"site": "O", "mean": -1.82, "tensor": [[-2.32, -1.15, -0.56], [-0.51, -2.02, 0.04], [-0.38, 0.07, -1.11]]}], "infrared_active_frequencies_cm-1": [91, 136, 243, 261, 425, 426, 653, 751, 959, 1193], "permittivity_that_each_adds": [2.01, 1.1, 0.16, 0.03, 0.12, 0.58, 0.06, 0.07, 0.0, 0.74], "other_optical_frequencies_cm-1": [187, 224, 406, 435, 648, 748, 954, 1265], "highest_polar_longitudinal_frequency_cm-1": 1335}, "structure": {"cell": {"a": 4.919, "c": 17.923}, "sites": [["Ba", "3a", 0, 0, 0], ["Pt", "3b", 0, 0, 0.5], ["B", "6c", 0, 0, 0.2252], ["O", "18f", 0.0336, 0.4142, 0.898]], "relaxed_in": "r²SCAN", "starting_structure": "a calculated one, made by putting other elements into a structure from the Materials Project or the Crystallography Open Database and relaxing it with the learned potential PET-OMat"}, "ground_state": {"method": "r²SCAN", "program": "dft", "energy_above_hull_meV_per_atom": 26, "magnetic_order": "none"}, "notes_on_the_results": {"notes": ["Of the 4.88 that the ions add to the mean permittivity, 2.01 comes from the vibration at 91 cm⁻¹ (kinetic energy 67% Ba, 19% Pt and 13% O), 1.10 from that at 136 cm⁻¹ (66% Ba, 18% O and 15% Pt) and 0.74 from that at 1193 cm⁻¹ (73% B and 27% O). The polar vibrations' mean frequency, weighted by what each adds and taken over inverse squares, is 125 cm⁻¹.", "The lowest optical vibration's kinetic energy is 67% Ba, 19% Pt and 13% O, and the highest one's 70% B and 30% O.", "The structure's symmetry forbids piezoelectricity."]}, "run_times": {"this_property": ["r²SCAN DFPT Γ-point phonons, permittivity and Born charges with their ground state (10 atoms, 196 k-points, further k-points of its own for the field's response): 58 s on 4 vCPUs (Intel Xeon 6975P-C)."]}}